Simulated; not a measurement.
{"property": "adsorption energy", "adsorbate": "AlMe2Cl", "adsorbate_name": "chlorodimethylaluminium", "adsorbate_formula": "C2H6AlCl", "surface": "bare rutile GeO₂(110)", "series": ["Adsorption of the methylaluminium chlorides on bare rutile GeO₂(110), changing the number of Cl", "Adsorption of compounds of Al on bare rutile GeO₂(110), changing the ligands", "Adsorption of AlMe2Cl on the bare (110) faces of rutile oxides, changing the metal"], "definition": "The energy of the slab with one adsorbate, less those of the relaxed clean slab and the free adsorbate, so that a negative one means binding. It has no zero-point, thermal or spin–orbit term.", "method": "Plane-wave PAW DFT, with a dipole correction and Gaussian smearing of 0.01 eV, extrapolated to none. r²SCAN+rVV10 relaxed the slabs at a cutoff of 570 eV with the Γ point. rev-vdW-DF2, RPBE-D3, HSE06-D3 and ωB97M-V are self-consistent single points on those structures, at 510 eV (570 for ωB97M-V). D3 is the dftd3 library's, with zero damping for RPBE and Becke–Johnson damping for HSE06. The free adsorbate is in a box, at Γ, relaxed from a conformer that the learned potential OrbMol chose. The DFT code's cutoffs are the middle of a smooth edge, and its single points have its search for lower electronic states. The slab's runs have no spin, and that with the adsorbate was tested for a magnetic state.", "slab": "The slab was cut from the bulk crystal, with 4 trilayers, of which the lowest 2 are held. Its back is bare and relaxed. Its cell has 96 O and 48 Ge, and one adsorbate on one side, which is 0.93 per nm².", "search": "The learned potential PET-MAD with D3 and another learned potential proposed poses from 240 starts and 48 further moves. DFT took a few steps in 13 trials, and went on to relax 6. The search was for the whole molecule, and didn't look for its reactions, whose products may lie much lower. Starts were put in contact, so a barrier may lie between the gas and a structure here.", "known_errors": "Against 25 measured energies of small molecules on bare MgO, TiO₂ and ZnO, r²SCAN+rVV10 passed our check. It missed them by 0.12 eV on average (20% of their mean), always binding too strongly, and changes between like cases by 0.08 eV (23%). The other methods' errors in the energies were 9% in rev-vdW-DF2, 17% in RPBE-D3, 24% in HSE06-D3 and 19% in ωB97M-V. None of those adsorbates had Al or Cl, so this case counts as unchecked. In 76 adsorptions of molecules on silicon and, less often, its oxide and nitride, mostly weak ones, the mean differences from our values corrected to CCSD(T) were 8% (0.05 eV) for r²SCAN+rVV10, 10% for rev-vdW-DF2, 12% for ωB97M-V, 15% for RPBE-D3 and 17% for HSE06-D3. In 70 random cases, two searches that were at least as thorough as this one differed by over 0.05 eV in five (by up to 1.2 eV, or about 50%), and in a sixth only one of them found a minimum with the molecule whole. So a lower structure is missed in a few per cent or more. In 25 cases, 1.3 to 2 times the area moved the energy by 0.02 eV on average (1%), and 0.19 at most. In 27 cases on nine crystalline faces, a slab half as thick again moved it by 0.01 eV on average (1%) and 0.08 at most, but on rutile TiO₂(110) the thickness moved it by up to 0.3 eV (12%).", "notes": ["Binding on this face changes with the number of layers. On the bare slab, split water is bound about 0.1 eV (7%) more weakly than with five or six.", "The energies count from a single molecule, but its vapour can be largely dimers or larger clusters, from which it would bind less strongly."], "adsorption_energy_eV": {"r²SCAN+rVV10": -2.38, "rev-vdW-DF2": -2.07, "RPBE-D3": -1.89, "HSE06-D3": -2.45, "ωB97M-V": -2.43}, "agreement": "The 5 functionals agree on the sign. They span 0.56 eV, or 24% of r²SCAN+rVV10's value.", "the_same_from_half_of_[AlMe2Cl]2_eV": {"r²SCAN+rVV10": -1.66, "rev-vdW-DF2": -1.43, "RPBE-D3": -1.32, "HSE06-D3": -1.74, "ωB97M-V": -1.74}, "lower_product_from_another_start": {"about": "So in r²SCAN+rVV10 the whole adsorbate is at best metastable. The barrier to this wasn't calculated and may be high, and other products may lie lower.", "binding": "It is split into CH3AlCl (bonded to the surface's O) and CH3 (bonded to the surface's Ge). Within the adsorbate 1 Al–C bond opened. Within the slab 1 Ge–O bond opened.", "energy_from_the_same_zero_eV": {"r²SCAN+rVV10": -3.75, "rev-vdW-DF2": -3.55, "RPBE-D3": -3.43, "HSE06-D3": -3.78, "ωB97M-V": -3.84}}, "log10_of_the_desorption_rate_per_s": {"about": "Only an estimate, which takes the binding energy for the barrier. Its prefactor of 1e16 per second is assumed, and could be off by two or three powers of ten. Each 0.1 eV of error in the energy is about another, and r²SCAN+rVV10 mostly binds too strongly, so the true rate is probably higher, and may lie outside the range. A reaction may come first.", "150 °C": {"r²SCAN+rVV10": -12, "range_over_the_functionals": [-13, -7]}, "300 °C": {"r²SCAN+rVV10": -5, "range_over_the_functionals": [-6, -1]}}, "in_r²SCAN+rVV10": {"geometry": {"about": "A bond here is a distance within 0.4 Å of the sum of two covalent radii, or 0.3 Å with H.", "binding": "Its Al is bonded to 1 O of the surface; its Cl is bonded to 1 Ge of the surface.", "bonds_to_the_surface": {"adsorbate Al (which had bonds to 2 C and 1 Cl) to surface O (which had bonds to 2 Ge)": {"ang": [1.86], "bond_index_ICOBI": [0.5]}, "adsorbate Cl (which had bonds to 1 Al) to surface Ge (which had bonds to 5 O)": {"ang": [2.34], "bond_index_ICOBI": [0.56]}}, "height_of_its_lowest_Cl_over_the_outermost_O_ang": 1.1, "its_most_changed_bonds_free_and_adsorbed_ang": {"Al–Cl": [[2.112, 2.402]]}, "angles_free_and_adsorbed_deg": {"at its bonded Al": [[116.4, 116.5, 127.1], [103.9, 104.0, 120.7]]}, "largest_move_in_the_slab_but_for_H_ang": {"Ge": 0.22}, "shortest_distance_to_its_periodic_images_ang": 6.18}, "parts_of_the_energy_eV": {"straining_the_slab": 0.93, "straining_the_adsorbate": 1.06, "between_its_periodic_images_without_the_slab": -0.02, "joining_the_two_in_those_shapes": -4.35}, "rVV10's_term_within_the_whole_eV": -0.42, "bader_charges_e": {"net_on_the_adsorbate's_atoms": 0.24, "at_its_closest_bonds_before_and_after": {"adsorbate Al (which had bonds to 2 C and 1 Cl)": [2.36, 2.42], "surface O (which had bonds to 2 Ge)": [-1.23, -1.43], "adsorbate Cl (which had bonds to 1 Al)": [-0.85, -0.67], "surface Ge (which had bonds to 5 O)": [2.53, 2.49]}}, "dipole_of_the_free_adsorbate_debye": 2.09, "shift_of_the_vacuum_level_on_adsorption_eV": -0.11, "structure": {"about": "In Å, from the slab's nearest atom, with z along the outward normal.", "cell_ang": [[10.619, 0.0, 0.0], [3.333, 10.083, 0.0], [0.0, 0.0, 33.0]], "adsorbate": ["Al 0.40 -0.55 1.73", "C 1.64 0.61 2.66", "H 2.64 0.65 2.23", "H 1.72 0.26 3.69", "H 1.28 1.65 2.70", "C -1.10 -1.36 2.66", "H -1.97 -0.70 2.69", "H -0.79 -1.55 3.70", "H -1.44 -2.31 2.23", "Cl 1.75 -2.43 1.07"], "nearest_atoms_of_the_slab": ["O 0.00 0.00 0.00", "Ge 1.78 -2.46 -1.26", "O 2.28 1.75 -0.05", "O -2.37 -1.61 -0.05", "O -0.11 -2.37 -1.27", "O 2.28 -0.63 -1.27", "O 1.26 -4.27 -1.25", "O 3.66 -2.54 -1.25", "O 3.58 -4.96 -0.03", "Ge 1.17 0.92 -1.17", "Ge -1.23 -0.82 -1.17", "Ge -0.56 -4.15 -1.50", "Ge 4.11 -0.77 -1.50"]}}, "orbital_levels_from_the_vacuum_eV": {"about": "A thin slab's edges differ from a thick crystal's, and may be those of either face. An empty level within 1.2 eV of the vacuum is left out.", "r²SCAN+rVV10": {"clean_slab_over_the_whole_zone": {"highest_filled": -8.26, "lowest_empty": -5.97}, "free_adsorbate": {"highest_filled": -6.88}, "with_the_adsorbate_on_the_mesh": {"highest_filled": -6.79, "lowest_empty": -5.82, "shares_of_those_on_the_adsorbate": [0.98, 0.01]}}, "HSE06": {"clean_slab_over_the_whole_zone": {"highest_filled": -9.12, "lowest_empty": -5.63}, "free_adsorbate": {"highest_filled": -7.51}, "with_the_adsorbate_on_the_mesh": {"highest_filled": -7.39, "lowest_empty": -5.49, "shares_of_those_on_the_adsorbate": [0.98, 0.01]}}}, "runs_below": "They are those on the slab with its adsorbate, and any that ran out of memory. The references' had like inputs, and are left out with their warnings. The first steps were stopped after six on purpose, which the DFT code can call a failure.", "run_times": ["relaxations with a learned potential, and not DFT (154 atoms): 24 s on one shared H100.", "search for poses with the learned potential PET-MAD-S 1.6.0 and D3 (154 atoms): 1,166 s on 16 vCPUs (AMD EPYC).", "r²SCAN+rVV10 first steps from several poses in the DFT code, 4 runs (154 atoms): 168 to 298 s each on 8 vCPUs (AMD EPYC).", "r²SCAN+rVV10 relaxation, 6 runs (154 atoms): 35 to 288 s each on 8 vCPUs (AMD EPYC, Intel Xeon).", "r²SCAN+rVV10 single point, 2 runs (154 atoms): 124 to 332 s each on 8 vCPUs (AMD EPYC, Intel Xeon).", "rev-vdW-DF2 and RPBE single points, 2 runs (154 atoms): 42 to 208 s each on 8 vCPUs (AMD EPYC, Intel Xeon).", "HSE06 single point, 2 runs (154 atoms): 379 to 411 s each on 8 vCPUs (AMD EPYC).", "run in the DFT code that needed more memory, 3 runs: 62 to 1,926 s each on 8 vCPUs (AMD EPYC, Intel Xeon).", "ωB97M-V single point, 2 runs (154 atoms): 705 to 1,188 s each on 16 vCPUs (AMD EPYC)."]}